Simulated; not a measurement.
{"fragment": "I", "formula": "I", "covered_by": "Cl*, 6 in the cell, or 5.9 a nm²", "face": "Ru(0001)", "about": "Part of a network of reactions for the thermal atomic layer deposition of Ru on itself. The slab was cut from the crystal at rev-vdW-DF2's lattice (a = 2.711, c = 4.276 Å), and is 6.4 Å thick, with its lowest 50% of atoms held. In rev-vdW-DF2's tests of this slab with Cl, CO and an adatom, a finer k-mesh than the energies' moved an energy of adsorption by up to 0.01 eV (0.5%), a wider cell (where the site was the same) by 0.01 eV (0.6%), and more held layers by 0.07 eV (3.3%), where the percentages are of those energies' mean size.", "method": "Plane-wave PAW DFT in our DFT code. rev-vdW-DF2 made the structures and vibrations, from starts that learned potentials proposed, and r²SCAN+rVV10, optB88-vdW and RPBE are single points on those structures. optB88-vdW is close kin to rev-vdW-DF2, so their agreement shows little. RPBE has no dispersion, so it binds large fragments too weakly, to the slab and to each other. A star marks what is adsorbed. Energies are electronic, with no zero-point energy unless they say so. PET-MAD ran with D3 dispersion. The slab is Ru64, with its lowest 32 atoms held, in a cell of 1.02 nm² by 22.5 Å, with a dipole correction. Its k-mesh is 2×2 shifted for structures and 3×3 shifted for energies, which are extrapolated from a Gaussian smearing of 0.2 eV. Each energy had a search for lower electronic states. rev-vdW-DF2's also tested for a magnet, and the other methods have spin only where it found one. In a bond or a structure the slab's atoms are marked (s) and the layer's (l), and z is from the slab's highest atom under the layer alone. Atoms count as bonded within 1.22 times the sum of their covalent radii plus 0.1 Å, and hollows of different stacking aren't told apart. Wavenumbers are with the slab held still, so by the reduced mass the stretch of a bond to one of its atoms is too low, by up to about half where that atom is much the lighter. The layer is held still too, so the stretch of a heavy atom's bond to one of its light atoms can be several times too low. The layer's copies are spectators, and whatever the equation names is added to them. Every structure has that same count, which stay whole on the slab but are arranged anew, and its energy is taken against the layer alone, as its own search arranged it, which needn't be the lowest way. What is added can squeeze the spectators into the rest of a small cell, which can cost more than on a wide face at this coverage. Only a metal atom that is added, bare or in a complex, may bond to spectators, and not if one of its ligands is their like. Any other bond to one counts as another species, and so as another step. Whether such a layer would form, or last at a process's temperature, isn't tested here.", "the_layer_alone_in_rev-vdW-DF2": {"copies_by_their_bonds": {"Cl to 3 Ru": 4, "Cl to 2 Ru": 2}}, "known_errors": ["Against 9 binding energies of H, O and small molecules on Ru, Rh and Ir, derived from measurements, the mean absolute error was 0.33 eV (29% of the mean size) in rev-vdW-DF2, 0.49 (43%) in r²SCAN+rVV10, 0.33 (29%) in optB88-vdW and 0.29 (25%) in RPBE. In rev-vdW-DF2, all of them were too strong. RPBE's error is mostly that of NH₃ and two alkanes, which it binds too weakly or not at all. In rev-vdW-DF2, 7 differences between them of over 0.2 eV (0.61 on average) were 25% off, and 100% had the right sign. So rev-vdW-DF2 missed our pass mark (0.2 eV and 25%, with differences under 50% off and 85% right in sign). Trends between faces are barely tested. No measured case had a halogen, a precursor or a large ligand, or was on Mo or a compound.", "That check is of clean faces. Among spectators only two values were checked, water's binding among O on Ru and CO's barrier to burning among O on Rh (with 0.44 of a layer, against the measured 0.5), and the mean absolute error was 0.18 eV (20% of the mean size) in rev-vdW-DF2, 0.33 (37%) in r²SCAN+rVV10, 0.18 (21%) in optB88-vdW and 0.27 (30%) in RPBE. These are too few for a pass.", "A lower arrangement may exist. A fragment that is no step's reactant has seldom had such a start.", "Of 161 random states and tops on covered faces, a search twice as long from another seed found one lower by over 0.1 eV for 29 (18%), by 1.12 eV at most, and only a higher one for 25. It found one for 1 of the 2 that had none.", "In 14 random cases with no spin in the narrower cells, VASP's r²SCAN+rVV10 gave the saddles' heights over their two ends within 0.008 eV of this program's on average (1.0% of their mean size), and 0.04 eV at worst."], "search": "The learned potential PET-MAD relaxed 72 starts, and then 32 changes to the lowest. Another learned potential relaxed the lowest again. DFT relaxed 5 of the proposed structures.", "reaction": "I(g) → I*", "its_energy_eV": {"covered": {"rev-vdW-DF2": -3.06, "r²SCAN+rVV10": -3.15, "optB88-vdW": -3.07, "RPBE": -2.27, "range": "0.88 eV, 30% of their mean size (0.09 eV without RPBE)", "signs": "agree"}, "clean": {"rev-vdW-DF2": -3.7, "r²SCAN+rVV10": -3.9, "optB88-vdW": -3.61, "RPBE": -2.98}}, "rise_from_the_clean_face_eV": {"rev-vdW-DF2": 0.64, "r²SCAN+rVV10": 0.76, "optB88-vdW": 0.54, "RPBE": 0.7, "range": "0.22 eV, 33% of their mean size (0.22 eV without RPBE)", "signs": "agree"}, "in_rev-vdW-DF2": {"bonded": "I to 3 Ru", "bonded_on_the_clean_face": "I to 3 Ru", "bonds_to_the_slab_Å": {"I1–Ru(s)": [2.73, 2.73, 2.73]}, "bader_charge_e": -0.08, "work_function_eV": {"the_layer_alone": 5.26, "with_it": 5.29}, "wavenumbers_cm-1": "71 72 136", "to_the_nearest_spectators_Å": ["I1–Cl(l) 4.19", "I1–Cl(l) 4.19", "I1–Cl(l) 4.20"], "structure_Å": "I1 0.00 0.00 2.21; Ru(s) 0.00 -1.55 -0.04; Ru(s) -1.34 0.78 -0.03; Ru(s) 1.35 0.77 -0.04; Cl(l) -0.06 -4.19 2.02; Cl(l) 3.65 2.04 2.02; Cl(l) -3.60 2.14 2.01"}, "run_times": ["a search for a fragment's layers with the learned potential PET-MAD (77 atoms): 969 s on 16 vCPUs (AMD EPYC).", "anneals by molecular dynamics, and relaxations with a learned potential, and not DFT (70 atoms): 92 s on one shared H100.", "relaxations with a learned potential, and not DFT, 2 runs (70 to 71 atoms): 1 s each on one shared H100.", "rev-vdW-DF2 relaxation of a slab in our DFT code, 9 runs (70 to 71 atoms): 33 to 341 s each on 16 vCPUs (AMD EPYC, Intel Xeon).", "rev-vdW-DF2 single point on a slab in our DFT code, with a search for lower electronic states, 3 runs (70 to 71 atoms): 41 to 233 s each on 16 vCPUs (AMD EPYC, Intel Xeon).", "a search for a fragment's poses with the learned potential PET-MAD (65 atoms): 50 s on 16 vCPUs (AMD EPYC).", "a search for a fragment's poses among spectators with the learned potential PET-MAD (71 atoms): 259 s on 16 vCPUs (Intel Xeon).", "r²SCAN+rVV10 single point on a slab in our DFT code, with a search for lower electronic states, 2 runs (70 to 71 atoms): 151 to 159 s each on 16 vCPUs (AMD EPYC, Intel Xeon).", "optB88-vdW single point on a slab in our DFT code, with a search for lower electronic states, 2 runs (70 to 71 atoms): 43 to 51 s each on 16 vCPUs (AMD EPYC).", "RPBE single point on a slab in our DFT code, with a search for lower electronic states, 2 runs (70 to 71 atoms): 26 to 36 s each on 16 vCPUs (AMD EPYC).", "rev-vdW-DF2 force constants of an adsorbate by finite differences in our DFT code (71 atoms): 232 s on 16 vCPUs (Intel Xeon)."]}